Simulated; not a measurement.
{"formula": "Cr(SO4)F", "space_group": "C2/c", "property": "effective masses", "method": {"name": "r²SCAN+U without spin–orbit coupling or phonons, as the bare bands' conductivity masses, averaged over each edge's carriers at 300 K", "program": "The DFT code and BoltzTraP2 26.3.1"}, "notes": ["A carrier's mass is the harmonic mean over directions.", "The distance to the next band is the least at one k-point, among the states within 0.1 eV of the edge.", "The moments are held in their order, which a real crystal may have lost at 300 K. Another order, even of nearly the same energy, can halve or double a heavy mass.", "These masses can depend strongly on the U, and with the same U two codes differed by a quarter in one of our tests. Real carriers in such a crystal may hop as small polarons, which are left out.", "Coordinates of k are in the reciprocal axes of the conventional cell.", "The remaining notes are on the crystal's structure and ground state.", "In our tests on oxides, the gap in r²SCAN with a U missed measured ones by 0.5 eV on average, and was about as often too wide as too narrow.", "r²SCAN+U can choose the wrong magnetic order, or give one to a crystal that really has none."], "caution": "Some of these results are doubtful; see the notes after them.", "values": {"electron_mass_mₑ": 1.7, "electron_masses_by_direction_mₑ": {"along [101]": 1.0, "along [10−1]": 1.7, "along b": 5.8}, "electron_density_of_states_mass_mₑ": 2.7, "effective_density_of_conduction_states_at_300_K_per_cm3": 1.1e+20, "conduction_bottom_at": "Γ", "distance_to_the_next_conduction_band_of_its_spin_eV": 0.09, "hole_mass_mₑ": 5.4, "hole_masses_by_direction_mₑ": {"at 5° from a": 3.9, "along b": 4.0, "at 5° from the normal to the ab plane": 20}, "hole_density_of_states_mass_mₑ": 10, "effective_density_of_valence_states_at_300_K_per_cm3": 8.1e+20, "valence_top_at": "zone-boundary point k = (0.5, 0.5, 0)", "distance_to_the_next_valence_band_of_its_spin_eV": 0.15}, "structure": {"cell": {"a": 7.241, "b": 7.049, "c": 7.232, "beta": 119.74}, "sites": [["Cr", "4c", 0.25, 0.25, 0], ["S", "4e", 0, 0.1339, 0.25], ["O", "8f", 0.0982, 0.2609, 0.1619], ["O", "8f", 0.1642, 0.0163, 0.4221], ["F", "4e", 0, 0.6636, 0.25]], "relaxed_in": "r²SCAN+U (U = 1 eV on Cr)", "starting_structure": "a calculated one, made by putting other elements into a structure from the Materials Project or the Crystallography Open Database and relaxing it with the learned potential PET-OMat"}, "ground_state": {"method": "r²SCAN+U", "program": "dft", "energy_above_hull_meV_per_atom": 0, "magnetic_order": "antiferromagnetic"}, "notes_on_the_results": {"notes": ["The remaining notes are on the crystal's structure and ground state.", "In rougher runs, whose k-points may differ, another magnetic order has nearly the lowest one's energy, and a gap in r²SCAN+U that is about 0.4 eV narrower."], "on_the_method": {"known_error": "We have no test on magnets or on bands as narrow as its holes', whose masses depend strongly on the functional and the U, and whose real carriers often hop as small polarons."}}, "run_times": {"this_property": ["r²SCAN+U single point with band energies, 6 runs (14 atoms, 243 k-points, spin-polarised): from 18 s (bands at 1 k-point) to 53 s (bands at 320 k-points) on 16 vCPUs (AMD EPYC), summing to 2.9 min.", "BoltzTraP2, band interpolation and Boltzmann transport (14 atoms, 10 bands, 713 irreducible k-points): 18 s on 4 vCPUs (AMD EPYC).", "Together these used 48 vCPU-minutes."]}}